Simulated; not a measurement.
{"formula": "CsRb2As", "space_group": "P6_3/mmc", "property": "effective masses", "method": {"name": "r²SCAN+rVV10 without spin–orbit coupling or phonons, as the bare bands' conductivity masses, averaged over each edge's carriers at 300 K", "program": "The DFT code and BoltzTraP2 26.3.1", "known_error": "Our tests don't cover masses that fail their checks, or that are from a gap under 0.1 eV."}, "notes": ["Carrier masses, by BoltzTraP2 on the DFT code's bands in r²SCAN+rVV10 without spin–orbit coupling, whose gap is 0.06 eV. They are averaged over the carriers in all of a band edge's valleys at 300 K, with one relaxation time. The figures in these notes are only a guide, and aren't given as values."], "caution": "Some of these results are doubtful; see the notes after them.", "values": {"electron_mass_mₑ": null, "hole_mass_mₑ": null}, "structure": {"cell": {"a": 6.224, "c": 10.494}, "sites": [["Cs", "2b", 0, 0, 0.25], ["Rb", "4f", "1/3", "2/3", 0.5809], ["As", "2c", "1/3", "2/3", 0.25]], "relaxed_in": "r²SCAN+rVV10", "starting_structure": "a calculated one from the Alexandria database"}, "ground_state": {"method": "r²SCAN+rVV10", "program": "dft", "energy_above_hull_meV_per_atom": 40, "magnetic_order": "none"}, "notes_on_the_results": {"notes": ["Electrons, whose edge lies at Γ: 0.22 mₑ in the ab plane and 0.11 along c, with a harmonic mean of 0.17. Their density-of-states mass, with all bands and valleys, is 0.16 mₑ. At the edge's own wavevector, the next band lies 2.15 eV higher. Among the states within 0.1 eV of the edge, that vertical distance falls to about 2.04 eV.", "Holes, whose edge lies at H: 2.45 mₑ in the ab plane and 2.37 along c, with a harmonic mean of 2.42. Their density-of-states mass, with all bands and valleys, is 6.35 mₑ. Two bands meet at the edge, to within 5 meV.", "With a gap under 0.1 eV the masses are unsure, since a slight error in the levels could close it, or change a light mass greatly.", "The remaining notes are on the crystal's structure and ground state.", "The crystal's relaxation began in space group Cmcm with 8 atoms in the primitive cell, and ended within 0.03 Å of the higher symmetry of space group P6_3/mmc.", "The crystal lies 40 meV per atom above another structure of this formula, one from our own calculations in space group Fm-3m.", "In r²SCAN+rVV10, a gap as narrow as this crystal's is often half the real one, or less."]}, "run_times": {"this_property": ["r²SCAN+rVV10 single point with band energies, 6 runs (8 atoms, 144 k-points): from 13 s (bands at 40 k-points) to 26 s (bands at 236 k-points) on 16 vCPUs (Intel Xeon), summing to 1.9 min.", "BoltzTraP2, band interpolation and Boltzmann transport (8 atoms, 5 bands, 573 irreducible k-points): 20 s on 4 vCPUs (AMD EPYC).", "Together these used 31 vCPU-minutes."]}}